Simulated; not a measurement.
{"formula": "CaMgAg", "space_group": "C2/m", "property": "electric field gradients and quadrupole couplings", "method": {"name": "r²SCAN", "program": "dft", "known_error": "In our tests on 74 crystals, 83 quadrupole couplings of various elements lay typically 10% from the measured ones, and within 25% four times in five, though small ones can be far off."}, "notes": ["The gradients are for atoms at rest. Vzz is the tensor's principal value of largest size. A coupling is the size of eQVzz/h, for the isotope's tabulated quadrupole moment Q (Stone, IAEA, INDC(NDS)-0833, 2021)."], "caution": "Some of these results are doubtful; see the notes after them.", "values": {"sites": {"Ca": {"Vzz_1e21_V_per_m2": 0.76, "asymmetry": 0.15, "isotope": "43Ca", "quadrupole_coupling_size_MHz": 0.748, "highest_NQR_line_MHz": 0.16}, "Mg": {"Vzz_1e21_V_per_m2": -0.51, "asymmetry": 0.59, "Vzz_axis": "at 51° to its shortest bond (to Ag)", "isotope": "25Mg", "quadrupole_coupling_size_MHz": 2.44, "highest_NQR_line_MHz": 0.69}, "Ag": {"Vzz_1e21_V_per_m2": -6.28, "asymmetry": 0.55}}}, "structure": {"cell": {"a": 11.003, "b": 4.306, "c": 7.712, "beta": 123.28}, "sites": [["Ca", "4i", 0.0719, 0, 0.3268], ["Mg", "4i", 0.3193, 0, 0.9211], ["Ag", "4i", 0.3575, 0, 0.32]], "relaxed_in": "r²SCAN", "starting_structure": "a guess, made by putting other elements into another crystal's structure, and relaxing or resizing it with learned potentials"}, "ground_state": {"method": "r²SCAN", "program": "dft", "energy_above_hull_meV_per_atom": 29, "magnetic_order": "none"}, "notes_on_the_results": {"notes": ["At Ca and Ag, a coarser mesh of k-points may change the gradient by up to a quarter, or by 0.04 × 10²¹ V/m² where it is small.", "The remaining notes are on the crystal's structure and ground state.", "The crystal lies 29 meV per atom above another structure of this formula, one from OQMD in space group Pnma."]}, "run_times": {"this_property": ["r²SCAN single point with electric field gradients, 2 runs (6 atoms): 17 s (1,200 k-points) and 27 s (2,673 k-points) on 16 vCPUs (Intel Xeon)."]}}